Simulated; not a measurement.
{"formula": "VFeP", "space_group": "Pnma", "property": "magnetic ordering temperature, exchange couplings and magnons", "method": {"name": "r²SCAN linear response, with a classical Monte Carlo", "program": "The DFT code and UppASD 6.0.2"}, "notes": ["The spins are turned slightly, with all the electrons free to relax, and the energy is mapped on E = −Σ J e·e over pairs of unit vectors, so a positive J favours parallel spins.", "The response is on a k-mesh of 882 points, with 132 empty bands and a smearing of 0.1 eV.", "The Curie–Weiss temperature is much rougher than an ordering temperature, and can have the wrong sign where couplings compete.", "A coupling's neighbours are the number of such pairs that an atom of its first site has, on average."], "caution": "Some of these results are doubtful; see the notes after them.", "structure": {"cell": {"a": 5.855, "b": 3.486, "c": 6.623}, "sites": [["V", "4c", 0.0234, 0.25, 0.1761], ["Fe", "4c", 0.1428, 0.25, 0.5628], ["P", "4c", 0.2707, 0.25, 0.8782]], "relaxed_in": "r²SCAN", "starting_structure": "a calculated one from the Materials Project"}, "values": {"neel_temperature_K": 183, "mean_field_temperature_K": 238, "curie_weiss_temperature_K": -281, "model_keeps_the_order": true, "magnon_bandwidth_meV": 215, "fastest_magnon_speed_km_per_s": 100, "slowest_magnon_speed_km_per_s": 55, "mean_spins_within_spheres_μB": {"V": 0.66}, "chief_couplings": [{"pair": "V–V", "distance_Å": 2.92, "neighbours": 2, "spins": "opposed", "J_meV": -16.5}, {"pair": "V–V", "distance_Å": 3.09, "neighbours": 2, "spins": "parallel", "J_meV": -2.5}, {"pair": "V–V", "distance_Å": 3.49, "neighbours": 2, "spins": "parallel", "J_meV": -1.6}, {"pair": "V–V", "distance_Å": 4.59, "neighbours": 4, "spins": "opposed", "J_meV": -1.5}, {"pair": "V–V", "distance_Å": 4.64, "neighbours": 2, "spins": "opposed", "J_meV": -4.1}, {"pair": "V–V", "distance_Å": 4.92, "neighbours": 4, "spins": "opposed", "J_meV": -2.2}, {"pair": "V–V", "distance_Å": 6.36, "neighbours": 2, "spins": "parallel", "J_meV": 1.6}]}, "ground_state": {"method": "r²SCAN", "program": "dft", "energy_above_hull_meV_per_atom": 0, "magnetic_order": "antiferromagnetic"}, "notes_on_the_results": {"notes": ["With all its spins parallel, the crystal lies 7.0 meV per spin above this order in r²SCAN, which is far less than in the model. So its spins don't follow the model, and none of these values can be relied on.", "In this calculation it is a metal. The moment on Fe (0.23 μB) counts as induced, and not as a spin.", "All of one atom's couplings add up to: V +61.6 meV. In such a sum each counts as positive where it favours this order. The model fades them out between 7 and 14 Å, and each sum is of the faded ones, though the chief couplings are given whole. In the model, parallel spins lie 67 meV per spin above this order, with the structure held.", "In the model this order is stable against every small turn, so no spiral, canting or other order lies lower.", "Moments this small change their size as they turn, which the model leaves out, so the temperatures may be wrong by a factor of two or more.", "The magnons are from linear spin-wave theory without anisotropy. The higher magnons would be broadened by the electrons' spin flips.", "The remaining notes are on the crystal's structure and ground state.", "Learned potentials relaxed some other structures of this formula and put them higher, and DFT didn't calculate them, so one may still be lower.", "DFT often gives a metal weak moments that the real one lacks, so this one's may not be real."]}, "run_times": {"this_property": ["r²SCAN single point (12 atoms, 108 k-points, spin-polarised, light settings): 42 s on 4 vCPUs (AMD EPYC).", "r²SCAN single point with exchange couplings (12 atoms, 882 k-points, spin-polarised): 2.5 h on 16 vCPUs (AMD EPYC).", "UppASD, classical Heisenberg Monte Carlo temperature scan with the model's ground state and spin waves (4 spins and 708 couplings per cell, supercells of some thousands of spins): 32 s on 16 vCPUs (AMD EPYC).", "Together these used 41 vCPU-hours."]}}